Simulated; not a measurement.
{"formula": "CuScS2", "space_group": "P3m1", "property": "point defect", "of": {"defect": "Mg on Cu's site"}, "method": {"name": "HSE06 supercell at one k-point, with the atoms held where r²SCAN left them after a search in PBEsol, and corrected for its size", "program": "VASP 6.6.1, with our DFT code for the band gap and the permittivities, and pydefect 0.10.1 for the correction", "known_error": "Twenty donors' levels were 0.13 eV from measured ones on average, but the eight deeper than 0.1 eV were 0.3 off and the worst 1.2."}, "notes": ["Charges from +1 to −1 were calculated, in a supercell of 48 atoms whose images lie 9.6 Å apart. There, at one mean-value k-point, away from Γ, VASP relaxed eight defect structures with PBEsol, and then, with r²SCAN, the best at each charge that the defect held. A relaxation stops, often at its first step in the second functional, once it is predicted to gain under 4 meV more in the first or 8 meV in the second, and that gain is counted. One that runs out of steps may have up to 50 meV left. The size correction (after Kumagai and Oba) uses a static permittivity of 12 to 21 by axis.", "Only the nearest neighbours are listed, so longer bonds may be left out.", "A shallow level's depth isn't the hybrid's own, since the model takes its mass and permittivity from the study in r²SCAN.", "The remaining notes are on the crystal's structure and ground state.", "r²SCAN puts Cu's and Ag's filled d levels too high, so such a compound's gap is typically 0.6 to 1.1 eV too narrow, and can close."], "caution": "Some of these results are doubtful; see the notes after them.", "structure": {"cell": {"a": 3.735, "c": 5.997}, "sites": [["Cu", "1a", 0, 0, 0], ["Sc", "1b", "1/3", "2/3", 0.3989], ["S", "1a", 0, 0, 0.6232], ["S", "1c", "2/3", "1/3", 0.1401]], "relaxed_in": "r²SCAN", "starting_structure": "a measured one from the Crystallography Open Database"}, "values": {"host_band_gap_eV": 1.89, "stable_charges": [1, 0], "transition_levels": [{"charges": "+1/0", "above_valence_band_eV": 1.86, "below_conduction_band_eV": 0.04, "kind": "shallow donor"}]}, "ground_state": {"method": "r²SCAN", "program": "our DFT code", "energy_above_hull_meV_per_atom": 0, "magnetic_order": "none"}, "notes_on_the_results": {"notes": ["VASP then ran HSE06 on two of the defect's structures and on the perfect cell, with the atoms held. Those are the states that were stable in r²SCAN or might become so, and the hybrid hasn't tested any other charge. The valence-band top is the perfect cell's highest level, moved by r²SCAN's step from its k-point to the true top, and the gap of 1.9 eV is HSE06's by our DFT code.", "As the Fermi level rises through the gap, the defect's charge goes from +1 to 0. (+1/0) is shallow: no deeper state of its electron was found, and a hydrogen-like model with a calculated band mass of 0.79 free-electron masses binds it by roughly 0.035 eV. No negative state was found to be stable in the gap.", "Counting from the valence-band top, the study from r²SCAN's energies, in the same gap, has (+1/0) shallow, about 0.035 eV from the conduction-band bottom by a hydrogen-like model.", "At a charge of +1, it has 4 S at 2.29 to 2.40 Å, where Cu had 4 S at 2.26 to 2.31 Å.", "In HSE06 some of the charge is in a band at a charge of 0, so that state is left out.", "At a charge of −1 the extra electrons spread widely from each of the search's usual starting structures that settled in PBEsol, whose conduction band lies too low. So four distorted starting structures were relaxed again at a k-point where that band lies 0.12 eV higher. None gave a settled structure with those electrons localised in the gap. A DX centre isn't ruled out.", "These further numbers aren't settled. A state at a charge of 0 isn't counted, since some of the charge is in a band. If it is counted, then by HSE06's own states, at +1 and 0, (+1/0) lies 0.07 eV inside the conduction band. The energy of so spread an electron depends on the cell. At its one k-point, the perfect crystal's lowest empty level lies 0.32 eV above the conduction-band bottom, and the electron gains up to 0.15 eV by exchange with itself."]}, "run_times": {"this_property": ["Our DFT code, r²SCAN single point (4 atoms, 144 k-points): 5 s on 4 vCPUs (AMD EPYC).", "Our DFT code, HSE06 single point with band energies (4 atoms, 243 k-points, bands at 2 k-points): 26 s on 16 vCPUs (AMD EPYC).", "Our DFT code, r²SCAN single point with band energies (4 atoms, 288 k-points, bands at 4 k-points): 6 s on 4 vCPUs (AMD EPYC).", "Our DFT code, r²SCAN DFPT Γ-point phonons, permittivity and Born charges with their ground state (4 atoms, 243 k-points, further k-points of its own for the field's response): 38 s on 4 vCPUs (AMD EPYC).", "pydefect, finite-size charge corrections, 8 runs: 2 to 3 s each on 4 vCPUs (AMD EPYC), summing to 21 s.", "Its runs, timed or not, include those on the perfect crystal, and the semilocal search for the defect's structures."]}}